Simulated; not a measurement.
{"formula": "BaFe2Se3", "space_group": "Pm", "property": "surface energy and band edges", "of": {"face": "(1 0 0)", "terminations": ["Se, with Ba at 0.67 Å, Se at 1.32 Å and 2 Fe at 1.86 Å beneath it as cut", "Se, with Ba at 0.74 Å beneath it as cut"]}, "method": {"name": "r²SCAN+rVV10 on a slab, with HSE06 for the band edges that are marked so", "program": "dft", "known_error": "Magnets with a gap are untested, and on ten faces of other crystals ionisation energies were on average 0.8 eV too low in r²SCAN and 0.4 eV off in HSE06, and up to 1.7 and 1.1 too low."}, "notes": ["The slab was started in the crystal's magnetic order, and no other was tried at the face.", "The moments are sizes, for each element's outermost atoms, however deep those lie. Each is within a sphere whose radius is about 0.4 of its atom's shortest bond, so a change in that bond at the face changes the value by that alone.", "The cut breaks 14.6 Ba–Se (3.41 to 3.61 Å) bonds per nm², for the two new faces together.", "The slab's two sides differ, so its energy and stress are their means, and any pair of numbers is in the order of the terminations.", "The slab's atoms weren't shaken in DFT, so any distortion that orders the orbitals at the face may have been missed. In our tests with a U on six faces whose ions have a choice of orbitals, shaking lowered two surface energies, by 12 and 23%.", "The slab is bare and stoichiometric. A learned potential (PET-OMat) chose its cut and starting positions, from which r²SCAN+rVV10 relaxed it, with its middle held. A reconstruction may have been missed.", "The remaining notes are on the crystal's structure and ground state.", "r²SCAN's large moments can open a gap in a chalcogenide or pnictide of Fe, Co or Ni that is really a metal, as FeSe is, though a real gap may also be over twice as wide.", "r²SCAN+rVV10 can choose the wrong magnetic order, or give one to a crystal that really has none."], "structure": {"cell": {"a": 7.526, "b": 5.403, "c": 7.591, "beta": 106.54}, "sites": [["Ba", "1a", 0, 0, 0], ["Ba", "1b", 0.3607, 0.5, 0.6459], ["Fe", "2c", 0.5244, 0.234, 0.2003], ["Fe", "2c", 0.8362, 0.2366, 0.457], ["Se", "1a", 0.102, 0, 0.4536], ["Se", "1a", 0.4504, 0, 0.9199], ["Se", "1a", 0.5674, 0, 0.4957], ["Se", "1b", 0.2673, 0.5, 0.1927], ["Se", "1b", 0.7815, 0.5, 0.1848], ["Se", "1b", 0.912, 0.5, 0.7267]], "relaxed_in": "r²SCAN+rVV10", "starting_structure": "a calculated one from the Materials Project", "slab": {"atoms": 72, "thickness_A": 21.6, "surface_cell": {"a": 9.32, "b": 9.32, "gamma": 70.9}}}, "values": {"mean_surface_energy_J_per_m2": 0.38, "ionisation_energy_eV": [4.83, 5.18], "electron_affinity_eV": [3.93, 4.28], "ionisation_energy_hse06_eV": [5.29, 5.61], "electron_affinity_hse06_eV": [3.32, 3.65], "mean_tensile_surface_stress_averaged_over_directions_N_per_m": -0.1, "outer_atoms_move_out_from_slab_middle_A": [{"Se": -0.04}, {"Se": 0.01}], "moment_within_spheres_of_topmost_atoms_μB": [{"Fe": 3.18}, {"Fe": 3.21}], "their_moment_within_spheres_in_the_crystal_μB": [{"Fe": 3.17}, {"Fe": 3.17}]}, "ground_state": {"method": "r²SCAN+rVV10", "program": "dft", "energy_above_hull_meV_per_atom": 0, "magnetic_order": "antiferromagnetic"}, "notes_on_the_results": {"notes": ["The remaining notes are on the crystal's structure and ground state.", "The crystal's relaxation began in space group Cmcm with 12 atoms in the primitive cell, and didn't keep that symmetry."]}, "run_times": {"this_property": ["The learned potential PET-OMat, first guess at the structure, which DFT may not use (24 atoms): 12 s on 4 vCPUs (AMD EPYC).", "The learned potential PET-OMat, screening and relaxations of candidate slabs, 5 runs (at most 96 atoms): from 75 s (1 face) to 3.2 min (13 faces) on 16 vCPUs, summing to 9.4 min.", "r²SCAN+rVV10 single point, 16 runs (spin-polarised): from 23 s (24 atoms, 54 k-points) to 8.2 min (24 atoms, 360 k-points) on 16 vCPUs, summing to 51 min.", "r²SCAN+rVV10 single point, 2 runs (24 atoms, spin-polarised): 2.2 min (80 k-points) and 2.4 min (60 k-points) on 4 vCPUs (AMD EPYC).", "r²SCAN+rVV10 single point, 2 runs (120 atoms, spin-polarised, cell with vacuum): 5.0 min (20 k-points) and 7.6 min (25 k-points) on 32 vCPUs.", "r²SCAN+rVV10 relaxation in a fixed cell (48 atoms, 9 k-points, spin-polarised, cell with vacuum, 6 steps): 7 s on one H100 GPU.", "r²SCAN+rVV10 relaxation in a fixed cell, 2 runs (72 atoms, spin-polarised, cell with vacuum): 3.4 min (9 k-points, 6 steps) and 5.3 min (6 k-points, 7 steps) on 16 vCPUs (AMD EPYC).", "r²SCAN+rVV10 relaxation in a fixed cell (120 atoms, 6 k-points, spin-polarised, cell with vacuum, 6 steps): 7.7 min on 32 vCPUs (AMD EPYC).", "r²SCAN+rVV10 single point with band energies, 4 runs (spin-polarised): from 17 s (24 atoms, 12 k-points, bands at 1 k-point) to 20 min (120 atoms, 6 k-points, bands at 12 k-points, cell with vacuum) on 16 vCPUs (AMD EPYC), summing to 25 min.", "HSE06 single point with band energies (24 atoms, 12 k-points, bands at 3 k-points, spin-polarised): 2.1 min on 32 vCPUs (AMD EPYC).", "HSE06 single point (48 atoms, 4 k-points, spin-polarised, cell with vacuum): 3.1 h on 32 vCPUs (AMD EPYC).", "HSE06 single point (72 atoms, 4 k-points, spin-polarised, cell with vacuum): 40 min on 32 vCPUs (Intel Xeon).", "Together these used 156 vCPU-hours and 7 s of an H100.", "These runs were for 5 cuts of its faces together."]}}